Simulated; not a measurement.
{"series": "Ions by the loss of X from Te(tBu)X, in the gas", "what_changes": "the ligand X", "about": "These values are gathered from the members' own records, and the series may have further members that aren't given here. A pair of members is compared in the methods that have both. The methods disagree on it if two put it in opposite orders, each by more than any stated margin, and it's otherwise too close to tell if one is within that margin. Signs are counted likewise. A percentage is null where the mean size is within the margin. Agreement between methods doesn't show that they're right.", "quantities": [{"quantity": "the threshold at 0 K of dissociative attachment, with the electron on what is lost, in eV", "methods_and_checks": ["A threshold is the least energy that an electron has to bring for the parts at rest, with no barrier or resonance calculated, and a negative one means that the step gives out energy. Single points in PySCF, in a triple-zeta basis with diffuse functions (quadruple zeta for CCSD(T)), on ωB97X-D3(BJ) structures, with a shared spin–orbit shift and, unless the value is vertical, zero-point energy. A member may never have been made. Each ion has the lowest form that any start reached. Other isomers weren't searched for, and may lie lower. Thresholds of attachment aren't checked against measurements."], "members": [{"member": "e⁻ + TeH(tBu) → Te(tBu) + H⁻ (X = H)", "ωB97M-V": 1.94, "PBE0-D3(BJ)": 2.08, "r²SCAN-D4": 2.01, "B2GP-PLYP-D3(BJ)": 2.13, "CCSD(T)": 2.01}, {"member": "e⁻ + Te(tBu)2 → Te(tBu) + tBu⁻ (X = tBu, tert-butyl)", "ωB97M-V": 2.03, "PBE0-D3(BJ)": 2.06, "r²SCAN-D4": 1.88, "B2GP-PLYP-D3(BJ)": 2.07, "CCSD(T)": 2.01}, {"member": "e⁻ + Te(tBu)F → Te(tBu) + F⁻ (X = F)", "ωB97M-V": 0.28, "PBE0-D3(BJ)": 0.3, "r²SCAN-D4": 0.33, "B2GP-PLYP-D3(BJ)": 0.21, "CCSD(T)": 0.3}, {"member": "e⁻ + Te(tBu)Cl → Te(tBu) + Cl⁻ (X = Cl)", "ωB97M-V": -0.86, "PBE0-D3(BJ)": -0.76, "r²SCAN-D4": -0.83, "B2GP-PLYP-D3(BJ)": -0.83, "CCSD(T)": -0.83}], "agreement": {"margin": 0.05, "all methods": {"on_each_member's_sign": {"agree": 4, "disagree": 0}, "on_each_pair's_order": {"agree": 5, "disagree": 1}}, "PBE0-D3(BJ) against ωB97M-V": {"on_each_member's_sign": {"agree": 4, "disagree": 0}, "on_each_pair's_order": {"agree": 5, "disagree": 0, "too_close_to_tell": 1}, "mean_difference": 0.0725, "mean_absolute_difference_as_percent_of_the_mean_size": 5.7, "mean_absolute_difference_in_changes_between_members_as_percent_of_their_mean_size": 4.2}, "r²SCAN-D4 against ωB97M-V": {"on_each_member's_sign": {"agree": 4, "disagree": 0}, "on_each_pair's_order": {"agree": 5, "disagree": 1}, "mean_difference": 0.0, "mean_absolute_difference_as_percent_of_the_mean_size": 5.9, "mean_absolute_difference_in_changes_between_members_as_percent_of_their_mean_size": 6.6}, "B2GP-PLYP-D3(BJ) against ωB97M-V": {"on_each_member's_sign": {"agree": 4, "disagree": 0}, "on_each_pair's_order": {"agree": 5, "disagree": 1}, "mean_difference": 0.0475, "mean_absolute_difference_as_percent_of_the_mean_size": 6.5, "mean_absolute_difference_in_changes_between_members_as_percent_of_their_mean_size": 7.6}, "CCSD(T) against ωB97M-V": {"on_each_member's_sign": {"agree": 4, "disagree": 0}, "on_each_pair's_order": {"agree": 5, "disagree": 0, "too_close_to_tell": 1}, "mean_difference": 0.025, "mean_absolute_difference_as_percent_of_the_mean_size": 2.7, "mean_absolute_difference_in_changes_between_members_as_percent_of_their_mean_size": 2.7}}}, {"quantity": "the threshold at 0 K of dissociative ionisation, in eV", "methods_and_checks": ["A threshold is the least energy that an electron has to bring for the parts at rest, with no barrier or resonance calculated, and a negative one means that the step gives out energy. Single points in PySCF, in a triple-zeta basis with diffuse functions (quadruple zeta for CCSD(T)), on ωB97X-D3(BJ) structures, with a shared spin–orbit shift and, unless the value is vertical, zero-point energy. A member may never have been made. Each ion has the lowest form that any start reached. Other isomers weren't searched for, and may lie lower. The check that follows covers only the members that are marked as within it. On 16 measured thresholds of dissociative ionisation (of halomethanes, three hydrides and three carbonyls), ωB97M-V is off by a mean of 0.25 eV (2.1%), which passes the limit of 3% that was set beforehand, as do its trends."], "members": [{"member": "e⁻ + TeH(tBu) → Te(tBu)⁺ + H + 2 e⁻ (X = H)", "ωB97M-V": 10.68, "PBE0-D3(BJ)": 10.55, "r²SCAN-D4": 10.56, "B2GP-PLYP-D3(BJ)": 10.54, "CCSD(T)": 10.7}, {"member": "e⁻ + Te(tBu)2 → Te(tBu)⁺ + tBu + 2 e⁻ (X = tBu, tert-butyl)", "ωB97M-V": 9.87, "PBE0-D3(BJ)": 9.7, "r²SCAN-D4": 9.52, "B2GP-PLYP-D3(BJ)": 9.83, "CCSD(T)": 9.96}, {"member": "e⁻ + Te(tBu)F → Te(tBu)⁺ + F + 2 e⁻ (X = F)", "ωB97M-V": 11.59, "PBE0-D3(BJ)": 11.41, "r²SCAN-D4": 11.49, "B2GP-PLYP-D3(BJ)": 11.46, "CCSD(T)": 11.62}, {"member": "e⁻ + Te(tBu)Cl → Te(tBu)⁺ + Cl + 2 e⁻ (X = Cl)", "ωB97M-V": 10.7, "PBE0-D3(BJ)": 10.65, "r²SCAN-D4": 10.62, "B2GP-PLYP-D3(BJ)": 10.58, "CCSD(T)": 10.67}], "agreement": {"margin": 0.05, "all methods": {"on_each_member's_sign": {"agree": 4, "disagree": 0}, "on_each_pair's_order": {"agree": 5, "disagree": 0, "too_close_to_tell": 1}}, "PBE0-D3(BJ) against ωB97M-V": {"on_each_member's_sign": {"agree": 4, "disagree": 0}, "on_each_pair's_order": {"agree": 5, "disagree": 0, "too_close_to_tell": 1}, "mean_difference": -0.132, "mean_absolute_difference_as_percent_of_the_mean_size": 1.2, "mean_absolute_difference_in_changes_between_members_as_percent_of_their_mean_size": 8.3}, "r²SCAN-D4 against ωB97M-V": {"on_each_member's_sign": {"agree": 4, "disagree": 0}, "on_each_pair's_order": {"agree": 5, "disagree": 0, "too_close_to_tell": 1}, "mean_difference": -0.162, "mean_absolute_difference_as_percent_of_the_mean_size": 1.5, "mean_absolute_difference_in_changes_between_members_as_percent_of_their_mean_size": 16.0}, "B2GP-PLYP-D3(BJ) against ωB97M-V": {"on_each_member's_sign": {"agree": 4, "disagree": 0}, "on_each_pair's_order": {"agree": 5, "disagree": 0, "too_close_to_tell": 1}, "mean_difference": -0.107, "mean_absolute_difference_as_percent_of_the_mean_size": 1.0, "mean_absolute_difference_in_changes_between_members_as_percent_of_their_mean_size": 6.0}, "CCSD(T) against ωB97M-V": {"on_each_member's_sign": {"agree": 4, "disagree": 0}, "on_each_pair's_order": {"agree": 5, "disagree": 0, "too_close_to_tell": 1}, "mean_difference": 0.0275, "mean_absolute_difference_as_percent_of_the_mean_size": 0.4, "mean_absolute_difference_in_changes_between_members_as_percent_of_their_mean_size": 7.1}}}, {"quantity": "the threshold at 0 K of dissociative attachment, with the electron on what remains, in eV", "methods_and_checks": ["A threshold is the least energy that an electron has to bring for the parts at rest, with no barrier or resonance calculated, and a negative one means that the step gives out energy. Single points in PySCF, in a triple-zeta basis with diffuse functions (quadruple zeta for CCSD(T)), on ωB97X-D3(BJ) structures, with a shared spin–orbit shift and, unless the value is vertical, zero-point energy. A member may never have been made. Each ion has the lowest form that any start reached. Other isomers weren't searched for, and may lie lower. Thresholds of attachment aren't checked against measurements."], "members": [{"member": "e⁻ + TeH(tBu) → Te(tBu)⁻ + H (X = H)", "ωB97M-V": 0.94, "PBE0-D3(BJ)": 0.93, "r²SCAN-D4": 0.93, "B2GP-PLYP-D3(BJ)": 0.89, "CCSD(T)": 0.9}, {"member": "e⁻ + Te(tBu)2 → Te(tBu)⁻ + tBu (X = tBu, tert-butyl)", "ωB97M-V": 0.13, "PBE0-D3(BJ)": 0.08, "r²SCAN-D4": -0.11, "B2GP-PLYP-D3(BJ)": 0.18, "CCSD(T)": 0.16}, {"member": "e⁻ + Te(tBu)F → Te(tBu)⁻ + F (X = F)", "ωB97M-V": 1.84, "PBE0-D3(BJ)": 1.78, "r²SCAN-D4": 1.86, "B2GP-PLYP-D3(BJ)": 1.82, "CCSD(T)": 1.81}, {"member": "e⁻ + Te(tBu)Cl → Te(tBu)⁻ + Cl (X = Cl)", "ωB97M-V": 0.96, "PBE0-D3(BJ)": 1.03, "r²SCAN-D4": 0.98, "B2GP-PLYP-D3(BJ)": 0.93, "CCSD(T)": 0.86}], "agreement": {"margin": 0.05, "all methods": {"on_each_member's_sign": {"agree": 3, "disagree": 1}, "on_each_pair's_order": {"agree": 5, "disagree": 0, "too_close_to_tell": 1}}, "PBE0-D3(BJ) against ωB97M-V": {"on_each_member's_sign": {"agree": 4, "disagree": 0}, "on_each_pair's_order": {"agree": 5, "disagree": 0, "too_close_to_tell": 1}, "mean_difference": -0.0125, "mean_absolute_difference_as_percent_of_the_mean_size": 4.9, "mean_absolute_difference_in_changes_between_members_as_percent_of_their_mean_size": 8.3}, "r²SCAN-D4 against ωB97M-V": {"on_each_member's_sign": {"agree": 3, "disagree": 1}, "on_each_pair's_order": {"agree": 5, "disagree": 0, "too_close_to_tell": 1}, "mean_difference": -0.0525, "mean_absolute_difference_as_percent_of_the_mean_size": 7.5, "mean_absolute_difference_in_changes_between_members_as_percent_of_their_mean_size": 15.7}, "B2GP-PLYP-D3(BJ) against ωB97M-V": {"on_each_member's_sign": {"agree": 4, "disagree": 0}, "on_each_pair's_order": {"agree": 5, "disagree": 0, "too_close_to_tell": 1}, "mean_difference": -0.0125, "mean_absolute_difference_as_percent_of_the_mean_size": 3.9, "mean_absolute_difference_in_changes_between_members_as_percent_of_their_mean_size": 6.0}, "CCSD(T) against ωB97M-V": {"on_each_member's_sign": {"agree": 4, "disagree": 0}, "on_each_pair's_order": {"agree": 5, "disagree": 0, "too_close_to_tell": 1}, "mean_difference": -0.035, "mean_absolute_difference_as_percent_of_the_mean_size": 5.2, "mean_absolute_difference_in_changes_between_members_as_percent_of_their_mean_size": 7.8}}}]}